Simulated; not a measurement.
{"fragment": "CH3N", "formula": "CH3N", "face": "CoSi(100)", "about": "Part of a network of reactions for the thermal atomic layer deposition of CoSi on itself. The slab was cut from the crystal at rev-vdW-DF2's lattice (a = 4.419 Å), and is 7.5 Å thick, with its lowest 50% of atoms held and Co and Si outermost. In rev-vdW-DF2 it had the lowest surface energy, by only 1 to 3%, of 29 endings of 6 low-index faces that aren't polar, each in its smallest cell, at chemical potentials midway between those of the film's equilibria with its two neighbouring solids. In rev-vdW-DF2's tests of this slab with Cl, CO and an adatom, a finer k-mesh than the energies' moved an energy of adsorption by up to 0.008 eV (0.5%), a wider cell (where the site was the same) by 0.005 eV (0.3%), and more held layers by 0.01 eV (0.7%), where the percentages are of those energies' mean size. The clean slab has no moment in rev-vdW-DF2, but r²SCAN+rVV10 has a magnetic state that is 20 meV an atom lower, which isn't used.", "method": "Plane-wave PAW DFT. rev-vdW-DF2 made the structures and vibrations, from starts that learned potentials proposed, and r²SCAN+rVV10, optB88-vdW and RPBE are single points on those structures. optB88-vdW is close kin to rev-vdW-DF2, so their agreement shows little, and RPBE has no dispersion, so it binds large fragments too weakly. A star marks what is adsorbed. Each fragment is alone in its cell on a clean face, where a film that grows is crowded and rough. Energies are electronic, with no zero-point energy unless they say so. The slab is Co48Si48, with its lowest 48 atoms held, in a cell of 1.17 nm² by 22.5 Å, with a dipole correction. Its k-mesh is 2×2 shifted for structures and 3×3 for energies, which are extrapolated from a Gaussian smearing of 0.2 eV. Each energy had a search for lower electronic states. rev-vdW-DF2's also tested for a magnet, and the other methods have spin only where it found one. Free molecules and solids were relaxed in rev-vdW-DF2 too, in cells and meshes of their own, and each method has one cutoff for them and the slab. Atoms count as bonded within 1.22 times the sum of their covalent radii plus 0.1 Å, and hollows of different stacking aren't told apart. Wavenumbers are with the slab held still, so by the reduced mass the stretch of a bond to one of its atoms is too low, by up to about half where that atom is much the lighter.", "search": "The learned potential PET-MAD relaxed 40 starts, which were made by docking it at random sites. It then tried 16 changes to the lowest. Another learned potential relaxed 96 more starts. DFT relaxed 5 of the proposed structures.", "known_errors": ["Against 9 binding energies of H, O and small molecules on Ru, Rh and Ir, derived from measurements, the mean absolute error was 0.33 eV (29% of the mean size) in rev-vdW-DF2, 0.49 (43%) in r²SCAN+rVV10, 0.33 (29%) in optB88-vdW and 0.29 (25%) in RPBE. In rev-vdW-DF2, all of them were too strong. RPBE's error is mostly that of NH₃ and two alkanes, which it binds too weakly or not at all. In rev-vdW-DF2, 7 differences between them of over 0.2 eV (0.61 on average) were 25% off, and 100% had the right sign. So rev-vdW-DF2 missed our pass mark (0.2 eV and 25%, with differences under 50% off and 85% right in sign). Trends between faces are barely tested. No measured case had a halogen, a precursor or a large ligand, or was on Mo or a compound.", "A random 75 early fragments were searched again, about three times as hard and from another seed. In rev-vdW-DF2 that found a state over 0.1 eV lower (3% of a mean formation energy) in 6 of them, by at most 0.8 eV. The larger ones among them had had about 50 to 65 starts on PET-MAD, where later ones have 112."], "first_starts_that_became_something_else_on_PET-MAD": {"CH2N* + H*": 1, "HCN* + 2 H*": 1}, "formation_energy_eV": {"reaction": "CH4(g) + NH3(g) → CH3N* + 2 H2(g)", "rev-vdW-DF2": 0.59, "r²SCAN+rVV10": 0.73, "optB88-vdW": 0.5, "RPBE": 1.38, "range": "0.88 eV, 110% of their mean size (0.23 eV without RPBE)", "signs": "agree"}, "in_rev-vdW-DF2": {"bonded": "N to 1 Co and 2 Si", "bonds_to_the_slab_Å": {"N5–Si(s)": [1.8, 1.87], "N5–Co(s)": [1.96]}, "own_bonds_Å": {"C1–H2": 1.1, "C1–H3": 1.1, "C1–H4": 1.1, "C1–N5": 1.46}, "bader_charge_e": -1.31, "bader_charges_e": {"C1": 0.33, "H2": 0.02, "H3": 0.02, "H4": 0.02, "N5": -1.71}, "work_function_eV": {"clean": 4.79, "with_it": 4.45}, "d_band_centre_of_the_bonded_atoms_when_clean_eV": -1.05, "largest_move_of_a_slab_atom_Å": 0.28, "wavenumbers_cm-1": "114 146 171 369 395 506 1074 1087 1109 1388 1426 1436 2914 2978 2991", "poses_and_their_eV_above_it_on_the_structures_mesh": [["N to 1 Co and 2 Si", 0.0], ["N to 2 Co and 1 Si", 0.24], ["N to 1 Co and 2 Si", 0.29], ["N to 2 Co and 1 Si", 0.29]], "structure_Å": "C1 0.00 0.00 2.47; H2 0.86 0.44 3.01; H3 -0.90 0.60 2.70; H4 -0.16 -1.03 2.83; N5 0.24 -0.01 1.03; Si(s) -1.00 -0.13 -0.37; Si(s) 1.58 -0.71 0.04; Co(s) 0.50 1.66 0.02"}, "run_times": ["a search for a fragment's poses with the learned potential PET-MAD (101 atoms): 360 s on 16 vCPUs (AMD EPYC).", "relaxations with a learned potential, and not DFT (101 atoms): 14 s on one shared H100.", "rev-vdW-DF2 relaxation of a slab, 6 runs (96 to 101 atoms): 26 to 132 s each on 16 vCPUs (AMD EPYC).", "rev-vdW-DF2 single point on a slab, with a search for lower electronic states, 3 runs (96 to 101 atoms): 20 to 791 s each on 16 vCPUs (AMD EPYC).", "r²SCAN+rVV10 single point on a slab, with a search for lower electronic states, 2 runs (96 to 101 atoms): 140 to 217 s each on 16 vCPUs (AMD EPYC).", "optB88-vdW single point on a slab, with a search for lower electronic states, 2 runs (96 to 101 atoms): 38 to 90 s each on 16 vCPUs (AMD EPYC).", "RPBE single point on a slab, with a search for lower electronic states, 2 runs (96 to 101 atoms): 33 to 58 s each on 16 vCPUs (AMD EPYC).", "rev-vdW-DF2 force constants of an adsorbate by finite differences in the DFT code (101 atoms): 657 s on 16 vCPUs (AMD EPYC)."]}